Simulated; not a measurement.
{"formula": "C8H5F3N2", "space_group": "P3_2", "property": "spin–orbit splittings at the band edges", "method": {"name": "r²SCAN with spin–orbit coupling", "program": "dft", "known_error": "In our tests on 11 semiconductors with no atom heavier than tellurium, r²SCAN's split-off energies were typically 5% under the measured ones (in Carrier and Wei, arXiv:cond-mat/0403409), while its gaps are usually too narrow, and its spin splittings have had only one test against measurement (Sakano et al., arXiv:1205.3005)."}, "notes": ["The bands, and so the gap, were made self-consistent with spin–orbit coupling, with no atom moved.", "The remaining notes are on the crystal's structure and ground state.", "In a crystal of molecules, the gap in r²SCAN+rVV10 was typically 35 to 45% narrower than by G₀W₀ in our tests."], "structure": {"cell": {"a": 12.37, "c": 4.175}, "sites": [["C", "3a", -0.0033, 0.4371, 0], ["C", "3a", 0.0817, 0.298, 0.066], ["C", "3a", 0.0966, 0.524, 0.1767], ["C", "3a", 0.1823, 0.3856, 0.2486], ["C", "3a", 0.1875, 0.4982, 0.301], ["C", "3a", 0.3037, 0.0948, 0.1183], ["C", "3a", 0.3329, 0.0115, 0.2774], ["C", "3a", 0.3886, 0.2164, 0.9628], ["H", "3a", 0.0357, 0.9031, 0.3534], ["H", "3a", 0.1053, 0.6139, 0.2264], ["H", "3a", 0.114, 0.7484, 0.6794], ["H", "3a", 0.2626, 0.5683, 0.4458], ["H", "3a", 0.5303, 0.0736, 0.2425], ["N", "3a", 0.05, 0.1806, 0.9736], ["N", "3a", 0.1828, 0.0564, 0.1388], ["F", "3a", 0.3254, 0.2507, 0.7624], ["F", "3a", 0.4461, 0.3104, 0.1768], ["F", "3a", 0.4799, 0.2136, 0.7964]], "relaxed_in": "r²SCAN+rVV10", "starting_structure": "a measured one from the Crystallography Open Database"}, "values": {"r²SCAN_gap_without_the_coupling_eV": 3.44, "r²SCAN_gap_with_the_coupling_eV": 3.44, "valence_top_at": "Γ", "conduction_bottom_at": "M", "valence_spin_splitting_meV": 0, "valence_spin_splitting_coefficient_α_eV_Å": "under 0.05", "conduction_spin_splitting_meV": 0, "conduction_spin_splitting_coefficient_α_eV_Å": "under 0.05"}, "ground_state": {"method": "r²SCAN+rVV10", "program": "dft", "energy_above_hull_meV_per_atom": 294, "magnetic_order": "none"}, "notes_on_the_results": {"notes": ["Without the coupling, the valence edge at Γ has three levels within 25 meV. With it, the second pair of levels there lies 25 meV lower than the first, and the third 25 meV lower. The closest fit to one threefold level has a split-off energy of under 1 meV. That doesn't count as a value, since unrelated levels can fit so small an energy by chance.", "Without the coupling, the conduction edge at M has three levels within 108 meV. With it, the second pair of levels there lies 50 meV higher than the first, and the third 108 meV higher. The closest fit to one threefold level has a split-off energy of under 1 meV. That doesn't count as a value, since unrelated levels can fit so small an energy by chance.", "Spins at the valence edge: the band's two branches lie within 1 meV of each other. Near Γ they have no splitting that is linear in k, or one with a coefficient under 0.05 eV Å.", "Spins at the conduction edge: the band's two branches lie within 1 meV of each other. Near M they have no splitting that is linear in k, or one with a coefficient under 0.05 eV Å.", "The remaining notes are on the crystal's structure and ground state.", "Its volume ends 7% smaller than in the measured structure from which it began. The calculation leaves out thermal and zero-point expansion."]}, "run_times": {"this_property": ["r²SCAN single point (54 atoms, 18 k-points): 17 s on 4 vCPUs (AMD EPYC).", "r²SCAN single point (54 atoms, 81 k-points): 22 s on 16 vCPUs (AMD EPYC).", "r²SCAN single point with band energies, 2 runs (54 atoms, 18 k-points): 13 s (bands at 11 k-points) and 16 s (bands at 27 k-points) on 16 vCPUs (AMD EPYC).", "r²SCAN+SOC single point with band energies (54 atoms, 18 k-points, with a search for the band edges over many further k-points): 1.8 min on 16 vCPUs (AMD EPYC).", "Together these used 43 vCPU-minutes."]}}